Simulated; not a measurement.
{"formula": "Bi2PdO4", "space_group": "I4cm", "property": "optical response and colour of a metal", "method": {"name": "r²SCAN", "program": "dft", "known_error": "In our tests on 21 metals, its reflectance near 633 nm missed the measured one by 4 percentage points in the median, but by 19 to 28 in copper, TiN and AuAl₂, and in an earlier test by 38 in VN."}, "notes": ["The spectrum is that of independent particles, without local fields or spin–orbit coupling. The free electrons' damping isn't calculated, but taken as 0.1 eV. The transitions between bands are smeared by 0.1 eV, and their lifetimes, which would smooth peaks and dips, are left out.", "A reflectance is a flat surface's at normal incidence, and the colour is that of its mirror reflection in daylight. They and ε are means over polarisations. The film is free-standing and has that mean ε, and the sunlight is AM1.5G. The sphere is far smaller than the wavelength, and a value for a range is a mean over photon energy.", "The lowest plasmon is taken as the first energy at which ε₁ rises through zero with an ε₂ under 2, or under 5 if that zero is sharp. The strongest peak of energy loss can lie far higher.", "The remaining notes are on the crystal's structure and ground state.", "A real form can lie above another if it is made at high pressure or temperature. DFT can also misrank two forms, as r²SCAN puts rutile above anatase, and hcp Co above bcc."], "caution": "The crystal's structure or ground state is in some doubt; see the notes after the results.", "values": {"unscreened_plasma_energy_of_free_electrons_eV": 1.6, "least_unscreened_plasma_energy_over_polarisations_eV": 1.43, "polarisation_of_plasmon_and_onset": "along c", "lowest_plasmon_eV": 0.67, "interband_onset_eV": 1.19, "width_of_clear_window_above_plasmon_eV": 0.51, "reflectance_percent": {"450 nm": 21, "550 nm": 23, "633 nm": 22, "650 nm": 22}, "permittivity_at_633_nm": {"ε1": 7.5, "ε2": 1.6}, "interband_ε2": {"0.5 eV": 0.01, "0.75 eV": 0.62, "1 eV": 1.2, "1.25 eV": 1.6, "1.5 eV": 1.8, "2 eV": 1.8, "3 eV": 2.0, "5 eV": 7.1}, "colour_CIELAB": {"L*": 55, "a*": -1, "b*": 3, "C*": 3}, "sunlight_absorbed_by_an_opaque_piece_percent": 79, "daylight_through_a_10_nm_film_percent": 70, "width_of_hyperbolic_range_eV": 0.06, "absorption_of_a_small_sphere_in_water_um2_per_um3": {"400 to 700 nm": 5.7, "700 to 1350 nm": 2.5}, "mean_interband_ε2_from_800_to_2500_nm": 1.1}, "structure": {"cell": {"a": 9.082, "c": 5.607}, "sites": [["Bi", "8c", 0.172, 0.672, 0], ["Pd", "4a", 0, 0, 0.2037], ["O", "16d", 0.1159, 0.1892, 0.192]], "relaxed_in": "r²SCAN", "starting_structure": "a calculated one from the Materials Project"}, "ground_state": {"method": "r²SCAN", "program": "dft", "energy_above_hull_meV_per_atom": 84, "magnetic_order": "none"}, "notes_on_the_results": {"notes": ["The free electrons' plasma energy is 1.60 eV (1.4 across c and 1.9 along c). The plasmon is given for light polarised along c, where the crystal conducts best. With the transitions between bands, the lowest plasmon lies at 0.67 eV, where that polarisation's ε₁ rises through zero and ε₂, with the free electrons' part, is 1.2. By axis, the lowest plasmons are: 0.50 eV across c and 0.67 eV along c.", "Up to 8 eV, the mean ε₂ of the transitions between bands has local peaks of 2.3 at 1.4 eV, 2.9 at 2.4 eV and 8.6 at 4.4 eV. For light polarised along c, the ε₂ of the transitions between bands first reaches 1 at 1.19 eV. It stays under 1 from the plasmon up to 1.19 eV, which is a clear window of 0.51 eV.", "At 633 nm, depending on the polarisation, it reflects 23% across c and 20% along c, a contrast of 3 points.", "Between 0.5 and 5 eV, a small sphere of it in water absorbs with its most prominent peak at 0.57 eV, where its cross-section for each volume is 12 μm² per μm³ and ε is −3.1 + 1.9i for the polarisation that absorbs most. By 5 eV that cross-section has risen further, to 32. The sphere's plasmon needs ε₁ near −3.5 and a small ε₂.", "From 0.55 eV to 0.61 eV the crystal is hyperbolic: ε₁ is negative for one polarisation and positive for another, and in both larger in size than ε₂. The loss matters least at 0.57 eV, where ε is 2.0 + 1.1i across c and −3.1 + 1.9i along c. Its lower end is set by the positive ε₁, and just beyond it ε is 1.2 + 1.3i across c. Its upper end is set by the negative ε₁, and just beyond it ε is −1.5 + 1.5i along c.", "The remaining notes are on the crystal's structure and ground state.", "The crystal lies 84 meV per atom above another structure of this formula, a measured one (COD 1004064) in space group P4/ncc.", "The ground state's bands, in r²SCAN, touch or overlap only slightly, and that functional can close a real gap."]}, "run_times": {"this_property": ["r²SCAN single point with independent-particle optics (14 atoms, 256 k-points, 128-point k-mesh for the optics, 152 bands, k·p interpolation between the k-points): 2.6 min on 4 vCPUs (Intel Xeon)."]}}